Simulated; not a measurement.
{"formula": "C8H15ClFNO4", "space_group": "P-1", "property": "Bader charges", "method": {"name": "r²SCAN+rVV10, with Bader's analysis of the density", "program": "our DFT code", "known_error": "In our tests on over 100 crystals, our DFT code's and VASP's mean charges of an element differed by 0.01 e in the median, and by about 0.3 e at most, in perchlorates, where our DFT code's match a calculation with all the electrons."}, "notes": ["Sites are numbered by element in the order of the structure's list, and are given only where an element's atoms differ by 0.05 e or more.", "A Bader charge is not an oxidation state: in a salt it's usually smaller, and in an alloy it also counts how the atoms share the space.", "Our own script averages the atoms' charges, and gives any maximum of the density on a bond between two like atoms of a non-metal or metalloid to those atoms.", "The remaining notes are on the crystal's structure and ground state.", "In a crystal of molecules, the gap in r²SCAN+rVV10 was typically 35 to 45% narrower than by G₀W₀ in our tests."], "values": {"mean_charges_e": {"C": 0.64, "H": 0.15, "O": -1.18, "N": -1.15, "Cl": -0.77, "F": -0.68}, "charges_of_unlike_sites_e": {"C1": 1.69, "C2": 0.56, "C3": 1.73, "C4": 0.01, "C5": 0.01, "C6": 0.4, "C7": 0.3, "C8": 0.39, "H1": 0.02, "H2": 0.06, "H3": 0.48, "H4": 0.03, "H5": 0.08, "H6": 0.05, "H7": 0.47, "H8": 0.08, "H9": 0.07, "H10": 0.07, "H11": 0.08, "H12": 0.49, "H13": 0.09, "H14": 0.11, "H15": 0.06, "O1": -1.22, "O2": -1.22, "O3": -1.14, "O4": -1.15}, "mean_basin_volumes_Å3": {"C": 7.2, "H": 5.5, "O": 16.0, "N": 13.1, "Cl": 34.3, "F": 14.5}}, "structure": {"cell": {"a": 5.824, "b": 6.443, "c": 14.843, "alpha": 98.56, "beta": 96.29, "gamma": 93.56}, "sites": [["C", "2i", 0.0083, 0.162, 0.2022], ["C", "2i", 0.0151, 0.648, 0.8483], ["C", "2i", 0.0733, 0.724, 0.952], ["C", "2i", 0.1461, 0.4726, 0.7017], ["C", "2i", 0.194, 0.5132, 0.806], ["C", "2i", 0.2346, 0.0143, 0.3118], ["C", "2i", 0.3214, 0.3367, 0.6595], ["C", "2i", 0.3786, 0.8576, 0.0676], ["H", "2i", 0.0287, 0.602, 0.321], ["H", "2i", 0.0957, 0.0204, 0.3556], ["H", "2i", 0.1205, 0.2402, 0.5323], ["H", "2i", 0.1563, 0.6222, 0.6751], ["H", "2i", 0.1886, 0.3665, 0.8347], ["H", "2i", 0.226, 0.8593, 0.27], ["H", "2i", 0.2784, 0.4669, 0.5393], ["H", "2i", 0.3084, 0.1785, 0.6772], ["H", "2i", 0.2947, 0.7688, 0.1133], ["H", "2i", 0.3397, 1.022, 0.0786], ["H", "2i", 0.3649, 0.5958, 0.8275], ["H", "2i", 0.4105, 0.2407, 0.5276], ["H", "2i", 0.4024, 0.0532, 0.3526], ["H", "2i", 0.4356, 0.1534, 0.925], ["H", "2i", 0.4977, 0.4081, 0.6812], ["O", "2i", 0.0724, 0.2579, -0.004], ["O", "2i", 0.1482, 0.9714, 0.8002], ["O", "2i", 0.2123, 0.1733, 0.2531], ["O", "2i", 0.2985, 0.7678, 0.9734], ["N", "2i", 0.2807, 0.3176, 0.5577], ["Cl", "2i", 0.2489, 0.7937, 0.5175], ["F", "2i", 0.1974, 0.4695, 0.1643]], "relaxed_in": "r²SCAN+rVV10", "starting_structure": "a measured one from the Crystallography Open Database"}, "ground_state": {"method": "r²SCAN+rVV10", "program": "our DFT code", "energy_above_hull_meV_per_atom": 192, "magnetic_order": "none"}, "notes_on_the_results": {"notes": ["The basins leave out 3% of the cell, where the density is under 0.001 electrons per bohr³.", "The remaining notes are on the crystal's structure and ground state.", "Its volume ends 5% smaller than in the measured structure from which it began. The calculation leaves out thermal and zero-point expansion."]}, "run_times": {"this_property": ["Our DFT code, r²SCAN+rVV10 single point with Bader charges (60 atoms, 80 k-points): 34 s on 16 vCPUs (AMD EPYC)."]}}